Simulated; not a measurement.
{"formula": "SrPtAs", "space_group": "P6_3/mmc", "property": "phonon spectrum", "method": {"name": "harmonic phonons by finite displacements in r²SCAN", "program": "The DFT code for the forces and phonopy 4.13 for the interpolation, with our own scripts for the force constants and sums", "known_error": "In our tests on crystals that r²SCAN makes metals without moments, the entropy at 298 K was typically 2% from the measured one and at worst 13% too low (13 crystals), the highest optical frequency at Γ, without any longitudinal shift, typically 4% and at worst 14% (14), and the zone's boundary wasn't tested."}, "notes": ["The force constants are from frozen waves at 8 distinct wavevectors, on a superlattice that is at least 17 Å across.", "The electrons are smeared by 0.15 eV, which weakens any anomaly that comes from the Fermi surface.", "The sums over the modes are given whether or not the crystal survives to each temperature, and leave out anharmonicity, thermal expansion and the electrons' part.", "The k-points can move a metal's low modes far: in our tests a denser mesh raised one by half in one metal, and made a large imaginary one real in another.", "An instability that the Fermi surface causes between the calculated wavevectors could be missed, as could a weak one to a uniform strain.", "The Debye temperature is that of a Debye spectrum with the same mean frequency, and can lie far from the usual one, which rests on the sound waves.", "The dispersion's lines are in the reciprocal axes of the conventional cell, and run from Γ up to the wave that doubles the primitive cell. A point with * is interpolated, which is least sure for the lowest branches, and can make a real mode imaginary.", "The values leave out spin–orbit coupling.", "The remaining notes are on the crystal's structure and ground state.", "A real form can lie above another if it is made at high pressure or temperature. DFT can also misrank two forms, as r²SCAN puts rutile above anatase, and hcp Co above bcc."], "values": {"has_imaginary_modes": false, "highest_frequency_cm-1": 221, "optical_frequencies_at_gamma_cm-1": [52, 52, 69, 78, 88, 88, 101, 101, 104, 117, 139, 209, 209, 209, 209], "frequencies_at_zone_boundary_cm-1": {"A": [34, 34, 34, 34, 55, 55, 80, 80, 95, 95, 95, 95, 133, 133, 209, 209, 209, 209], "M": [46, 49, 51, 62, 66, 72, 92, 96, 97, 99, 113, 115, 126, 132, 204, 211, 217, 220], "L": [50, 50, 57, 57, 67, 67, 95, 95, 97, 97, 114, 114, 127, 127, 207, 207, 219, 219]}, "dispersion_cm-1": {"(ζ, 0, 0)": {"ζ = 0": [0, 0, 0, 52, 52, 69, 78, 88, 88, 101, 101, 104, 117, 139, 209, 209, 209, 209], "ζ = 1/8*": [21, 22, 48, 53, 55, 67, 76, 88, 89, 99, 99, 106, 121, 138, 209, 210, 211, 211], "ζ = 1/4": [41, 42, 57, 62, 70, 70, 83, 84, 92, 96, 104, 113, 126, 133, 208, 212, 212, 214], "ζ = 3/8*": [51, 54, 54, 58, 64, 76, 87, 93, 93, 95, 119, 120, 125, 125, 205, 211, 215, 218], "ζ = 1/2": [46, 49, 51, 62, 66, 72, 92, 96, 97, 99, 113, 115, 126, 132, 204, 211, 217, 220]}, "(ζ, ζ, 0)": {"ζ = 0": [0, 0, 0, 52, 52, 69, 78, 88, 88, 101, 101, 104, 117, 139, 209, 209, 209, 209], "ζ = 1/6*": [44, 47, 55, 62, 70, 78, 80, 86, 95, 98, 108, 116, 126, 130, 207, 210, 215, 215], "ζ = 1/4": [49, 49, 61, 61, 68, 71, 82, 87, 104, 105, 118, 118, 120, 124, 210, 213, 220, 220], "ζ = 1/3*": [46, 49, 60, 60, 73, 73, 76, 76, 113, 115, 115, 115, 119, 119, 219, 219, 219, 220], "ζ = 1/2": [46, 49, 51, 62, 66, 72, 92, 96, 97, 99, 113, 115, 126, 132, 204, 211, 217, 220]}, "(0, 0, ζ)": {"ζ = 0": [0, 0, 0, 52, 52, 69, 78, 88, 88, 101, 101, 104, 117, 139, 209, 209, 209, 209], "ζ = 1/8*": [9, 9, 15, 50, 50, 69, 78, 88, 88, 100, 100, 100, 120, 139, 209, 209, 209, 209], "ζ = 1/4*": [17, 17, 30, 46, 46, 67, 78, 90, 90, 92, 99, 99, 125, 138, 209, 209, 209, 209], "ζ = 3/8*": [26, 26, 41, 41, 44, 63, 78, 85, 93, 93, 97, 97, 130, 136, 209, 209, 209, 209], "ζ = 1/2": [34, 34, 34, 34, 55, 55, 80, 80, 95, 95, 95, 95, 133, 133, 209, 209, 209, 209]}}, "density_of_states": {"bin_width_cm-1": 20, "percent_of_modes": [0, 2, 16, 17, 19, 13, 11, 0, 0, 0, 20, 2]}, "mean_frequency_cm-1": 113, "mean_frequency_by_element_cm-1": {"Sr": 106, "Pt": 82, "As": 153}, "debye_temperature_of_the_mean_frequency_K": 218, "widest_gap_cm-1": 65, "branch_groups": [{"branches": 14, "range_cm-1": [0, 139], "kinetic_energy_percent": {"Sr": 42, "Pt": 39, "As": 19}}, {"branches": 4, "range_cm-1": [204, 221], "kinetic_energy_percent": {"As": 85, "Pt": 13}}], "zero_point_energy_meV_per_atom": 21.1, "vibrational_free_energy_meV_per_atom": {"50 K": 20, "100 K": 13, "200 K": -16, "298 K": -55, "600 K": -222, "1000 K": -502}, "vibrational_entropy_J_per_K_mol_atoms": {"50 K": 7.7, "100 K": 19.0, "200 K": 34.1, "298 K": 43.6, "600 K": 60.8, "1000 K": 73.5}, "isochoric_heat_capacity_J_per_K_mol_atoms": {"50 K": 12.5, "100 K": 19.7, "200 K": 23.3, "298 K": 24.2, "600 K": 24.7, "1000 K": 24.9}, "isochoric_specific_heat_at_298_K_J_per_g_K": 0.203, "mean_on_site_force_constant_N_per_m": {"Sr": 61, "Pt": 101, "As": 125}, "rms_displacement_along_one_axis_at_298_K_Å": {"Sr": 0.099, "Pt": 0.1, "As": 0.11}, "rms_displacement_along_one_axis_at_0_K_Å": {"Sr": 0.044, "Pt": 0.036, "As": 0.046}, "rms_displacement_by_axis_at_298_K_Å": {"Sr": {"c": 0.096, "perpendicular to c": 0.101}, "Pt": {"c": 0.103, "perpendicular to c": 0.098}, "As": {"c": 0.143, "perpendicular to c": 0.088}}}, "measured": ["Measured: Debye temperature 241 K (calorimetric, low-temperature heat capacity)."], "structure": {"cell": {"a": 4.264, "c": 9.022}, "sites": [["Sr", "2a", 0, 0, 0], ["Pt", "2c", "1/3", "2/3", 0.25], ["As", "2d", "1/3", "2/3", 0.75]], "relaxed_in": "r²SCAN", "starting_structure": "a calculated one from the Materials Project"}, "ground_state": {"method": "r²SCAN", "program": "dft", "energy_above_hull_meV_per_atom": 15, "magnetic_order": "none"}, "notes_on_the_results": {"notes": ["The zone's boundary is listed only where a wave doubles the cell. The softest mode there has 60% of its kinetic energy on Pt, 21% on As and 18% on Sr, and moves the atoms mostly perpendicular to c.", "The remaining notes are on the crystal's structure and ground state.", "The crystal lies 15 meV per atom above another structure of this formula, one from Alexandria in space group I4_1md."]}, "run_times": {"this_property": ["r²SCAN single point (6 atoms, 864 k-points): 52 s on 4 vCPUs (Intel Xeon).", "r²SCAN single point, 27 runs: from 24 s (6 atoms, 864 k-points) to 9.0 min (24 atoms, 216 k-points) on 16 vCPUs (Intel Xeon), summing to 87 min.", "phonopy, phonon spectrum and thermal properties from given force constants (6 atoms): 2 s on 4 vCPUs (AMD EPYC).", "phonopy, phonon density of states from given force constants (6 atoms): 2 s on 4 vCPUs (AMD EPYC).", "phonopy, phonon dispersion from given force constants (6 atoms): 2 s on 4 vCPUs (AMD EPYC).", "Together these used 23 vCPU-hours."]}}